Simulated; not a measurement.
{"formula": "Ca2Fe2O5", "space_group": "Fmmm", "property": "magnetic ground state among collinear orders", "method": {"name": "r²SCAN+U (U = 2.5 eV on Fe)", "program": "dft", "known_error": "On oxides and halides with a U in our tests, it told rightly whether a magnet has a net moment or is an antiferromagnet in 158 of 184, missed measured ordered moments by 0.3 μB on average, and gave an order to 10 of 11 that really have none. Its competing phases and elements may have used any of our builds. Put on one zero, their energies agreed within 0.13 meV per atom in nine of ten, but about one magnetic run in fifty ended in another state."}, "notes": ["The moments are spins alone, and a site's is that within a sphere whose radius is about 0.4 of its atom's shortest bond.", "A label such as Fe1 counts that element's sites, in the structure's order.", "In our tests on oxides, the gap in r²SCAN with a U missed measured ones by 0.5 eV on average, and was about as often too wide as too narrow."], "caution": "Some of these results are doubtful; see the notes after them.", "structure": {"cell": {"a": 7.761, "b": 7.92, "c": 14.671}, "sites": [["Ca", "16m", 0, 0.2218, 0.1441], ["Fe", "8d", 0.25, 0, 0.25], ["Fe", "8g", 0.3177, 0, 0], ["O", "8f", 0.25, 0.25, 0.25], ["O", "8h", 0, 0.3305, 0], ["O", "8i", 0, 0, 0.2704], ["O", "16n", 0.2011, 0, 0.1093]], "relaxed_in": "r²SCAN+U (U = 2.5 eV on Fe)", "starting_structure": "a calculated one from the Alexandria database"}, "values": {"magnetic_order": "antiferromagnetic", "kind_of_order_is_decided_in_this_method": true, "net_moment_μB_per_formula_unit": 0.0, "site_moments_μB": {"Fe1": [3.88, -3.88], "Fe2": [3.68, -3.68], "O4": [0.12, -0.12]}, "list_of_orders": [{"order": "the ground state's order (spins opposed in all of the Fe2–Fe2 pairs at 2.86 Å, all of the Fe1–Fe2 pairs at 3.72 Å, all of the Fe1–Fe1 pairs at 3.90 Å and all at 3.96 Å)", "energy_meV_per_magnetic_atom": -199}, {"order": "spins opposed in all of the Fe2–Fe2 pairs at 2.86 Å, half of the Fe1–Fe2 pairs at 3.72 Å, all of the Fe1–Fe1 pairs at 3.90 Å and all at 3.96 Å", "energy_meV_per_magnetic_atom": -161}, {"order": "spins opposed in all of the Fe2–Fe2 pairs at 2.86 Å, all of the Fe1–Fe2 pairs at 3.72 Å, all of the Fe1–Fe1 pairs at 3.90 Å and none at 3.96 Å", "energy_meV_per_magnetic_atom": -154}, {"order": "parallel spins", "energy_meV_per_magnetic_atom": 0}]}, "ground_state": {"method": "r²SCAN+U", "program": "dft", "energy_above_hull_meV_per_atom": 18}, "notes_on_the_results": {"notes": ["By their coarse meshes of k-points, the list's energies can be several meV off.", "The crystal lies 18 meV per atom above another structure of this formula, a measured one (COD 7229416) in space group Pnma.", "Spins are opposed in all of the Fe2–Fe2 pairs at 2.83 Å and in all of the Fe1–Fe2 pairs at 3.71 Å. The pairs that O bridges at over 140° are Fe–O–Fe at 3.71 to 3.96 Å (140 to 180°), all opposed.", "This is the lowest state found from 15 collinear starts. The list's distances and energies, per Fe, are from rougher runs with fewer k-points, on the structure relaxed from parallel spins. With the two compared states relaxed and with the full k-points, this state lies 205 meV per Fe below parallel spins. The list leaves out further states, from −146 up."]}}